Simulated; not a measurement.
{"formula": "AlRh2O6", "space_group": "P4_2/mnm", "property": "band gap", "method": {"name": "HSE06, without phonons or spin–orbit coupling", "program": "dft", "known_error": "In our tests HSE06 left no gap in two magnets that are measured to have one of about 1 eV or more."}, "notes": ["The calculation keeps the crystal's symmetry, so it could miss a gap that needs orbitals or charges to order, or atoms to pair.", "Spin–orbit coupling, which is left out, can open a gap in a partly filled 4d or 5d shell.", "An atomic sphere holds only a third to three quarters of a 4d or 5d ion's spin.", "The remaining notes are on the crystal's structure and ground state.", "Without a U, r²SCAN can turn an insulating oxide or halide with moments into a metal.", "r²SCAN can give a metal moments that are too large, or that the real one lacks, and can choose the wrong order."], "values": {"band_gap_eV": 0.0, "sizes_of_the_largest_moments_within_atomic_spheres_μB": {"Rh": 0.66, "O": 0.25}}, "structure": {"cell": {"a": 4.442, "c": 9}, "sites": [["Al", "2a", 0, 0, 0], ["Rh", "4e", 0, 0, 0.3318], ["O", "4f", 0.3001, 0.3001, 0], ["O", "8j", 0.3068, 0.3068, 0.3387]], "relaxed_in": "r²SCAN", "starting_structure": "a calculated one from the Alexandria database"}, "ground_state": {"method": "r²SCAN", "program": "dft", "energy_above_hull_meV_per_atom": 41, "band_gap_eV": 0.0, "magnetic_order": "antiferromagnetic"}, "run_times": {"this_property": ["HSE06 single point with band energies, 2 runs (36 atoms, 54 k-points, bands at 12 k-points, spin-polarised): 1.7 min each on 32 vCPUs (AMD EPYC).", "PBEsol+U single point, 6 runs (36 atoms, 8 k-points, spin-polarised): 12 to 26 s each on 4 vCPUs (AMD EPYC), summing to 1.8 min.", "PBEsol+U search for the lowest filling of the orbitals (36 atoms, 8 k-points, spin-polarised, light settings): 54 s on 4 vCPUs (AMD EPYC).", "Together these used 2.0 vCPU-hours."]}}